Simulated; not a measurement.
{"formula": "Au7GaGe2", "space_group": "Cmmm", "property": "orbital make-up of the electronic states", "method": {"name": "r²SCAN, with Löwdin's projections of the states", "program": "our DFT code", "known_error": "In our tests on 61 crystals, our DFT code and VASP agreed within 0.05 eV on a centre and 1 point on a share nine times in ten, but another choice of orbitals often changes a share by 10 to 60% of itself, and typically moves a centre by 0.1 eV, or by 0.3 for an early metal's d and 0.7 for a metal's p."}, "notes": ["Our DFT code projects the states on free atoms' orbitals, made orthogonal by Löwdin's method, and our own script averages over energy, so counts and shares are approximate.", "A shell's centre is the mean energy of the middle 80% of its filled states, over all its element's atoms, and its marks are the means around their 10% and 90% points. Its count includes its share of the bonds, so a formally empty shell has one too.", "Energies are from the Fermi level, and states are counted down to −12 eV, or −17 for Ga 4s, Ga 4p, Ge 4s and Ge 4p. A shell may have gaps between its marks, so its centre is a mean and needn't be a level. Weight in a distant band can pull a mark far out, and the centre too.", "Densities of states are of both spins, and are converged to about 5%, except beside narrow peaks and in dips. Those at the Fermi level are averaged over about 0.1 eV, so beside a steep edge they take in its tail.", "The rest of the states lies in shells that aren't named, such as most elements' outer s, or in no orbital, as between the atoms. Most metals' empty p shells aren't projected on, so their neighbours' counts and shares take in part of that weight.", "These states are calculated without spin–orbit coupling, which would split Au 5d."], "values": {"filled_shells": {"Au 5d": {"electrons_per_atom": 9.7, "centre_eV": -4.63, "lower_mark_eV": -6.4, "upper_mark_eV": -3.0}, "Ga 4s": {"electrons_per_atom": 1.4, "centre_eV": -6.66, "lower_mark_eV": -9.8, "upper_mark_eV": -1.0}, "Ga 4p": {"electrons_per_atom": 2.3, "centre_eV": -4.68, "lower_mark_eV": -8.0, "upper_mark_eV": -0.8}, "Ge 4s": {"electrons_per_atom": 1.6, "centre_eV": -8.98, "lower_mark_eV": -10.9, "upper_mark_eV": -2.6}, "Ge 4p": {"electrons_per_atom": 2.9, "centre_eV": -3.73, "lower_mark_eV": -6.9, "upper_mark_eV": -0.6}}, "states_at_the_fermi_level_per_eV_per_atom": 0.33, "mean_states_per_eV_per_atom_in_ranges_from_the_fermi_level": {"−1.5 to 0 eV": 0.29, "−0.3 to 0 eV": 0.32, "0 to 0.3 eV": 0.26, "0 to 1.5 eV": 0.27}, "shares_at_the_fermi_level_percent": {"Ge 4p": 30, "Au 5d": 22, "Ga 4p": 12, "Ga 4s": 5, "Ge 4s": 4, "the rest": 27}, "states_at_the_fermi_level_per_eV_per_atom_of_its_element": {"Au 5d": 0.1, "Ga 4s": 0.16, "Ga 4p": 0.4, "Ge 4s": 0.07, "Ge 4p": 0.48}}, "structure": {"cell": {"a": 7.374, "b": 16.217, "c": 3.263}, "sites": [["Au", "2a", 0, 0, 0], ["Au", "4j", 0, 0.2775, 0.5], ["Au", "8p", 0.1873, 0.3992, 0], ["Ga", "2c", 0.5, 0, 0.5], ["Ge", "4i", 0, 0.1623, 0]], "relaxed_in": "r²SCAN", "starting_structure": "a calculated one from the Alexandria database"}, "ground_state": {"method": "r²SCAN", "program": "our DFT code", "energy_above_hull_meV_per_atom": 61, "magnetic_order": "none"}, "notes_on_the_results": {"notes": ["Within 1.5 eV of the Fermi level the density of states, per eV and atom and averaged over about 0.1 eV, is highest (0.48) at the lower end of that range. Within 1.5 eV of the Fermi level it is lowest (0.20) at +0.35 eV."]}, "run_times": {"this_property": ["Our DFT code, r²SCAN single point with density of states (10 atoms, 396 k-points, 2,000-point k-mesh for the density of states): 37 s on 16 vCPUs (AMD EPYC)."]}}